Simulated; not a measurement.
{"formula": "Ac5GaTe8", "space_group": "I-4", "property": "electric field gradients and quadrupole couplings", "method": {"name": "r²SCAN+rVV10", "program": "dft", "known_error": "In our tests on 74 crystals, 83 quadrupole couplings of various elements lay typically 10% from the measured ones, and within 25% four times in five, though small ones can be far off."}, "notes": ["The gradients are for atoms at rest. Vzz is the tensor's principal value of largest size. A coupling is the size of eQVzz/h, for the isotope's tabulated quadrupole moment Q (Stone, IAEA, INDC(NDS)-0833, 2021). A site's number counts its element's sites in the structure's order.", "Spin–orbit coupling is left out, which can move the gradients at and beside Te. In our tests it moved some heavy elements' by next to nothing, and Bi's in Bi₂Se₃ by over half.", "We haven't compared a gradient at Ac1 and Ac2 with measurement, so the known error doesn't cover it.", "The remaining notes are on the crystal's structure and ground state.", "The gap in r²SCAN+rVV10 is typically 20 to 30% too narrow, by our tests."], "values": {"sites": {"Ga": {"Vzz_1e21_V_per_m2": 2.73, "asymmetry": 0.0, "Vzz_axis": "along c", "isotope": "69Ga", "quadrupole_coupling_size_MHz": 11.3, "highest_NQR_line_MHz": 5.64}, "Ac1": {"Vzz_1e21_V_per_m2": 5.13, "asymmetry": 0.0}, "Ac2": {"Vzz_1e21_V_per_m2": 8.92, "asymmetry": 0.3}, "Te1": {"Vzz_1e21_V_per_m2": -6.71, "asymmetry": 0.33}, "Te2": {"Vzz_1e21_V_per_m2": -4.59, "asymmetry": 0.34}}}, "structure": {"cell": {"a": 9.93, "c": 9.957}, "sites": [["Ga", "2a", 0, 0, 0], ["Ac", "2c", 0, 0.5, 0.25], ["Ac", "8g", 0.1282, 0.2522, 0.6284], ["Te", "8g", 0.0749, 0.3239, 0.9541], ["Te", "8g", 0.0761, 0.1759, 0.3055]], "relaxed_in": "r²SCAN+rVV10", "starting_structure": "a calculated one from the Alexandria database"}, "ground_state": {"method": "r²SCAN+rVV10", "program": "dft", "energy_above_hull_meV_per_atom": 24, "magnetic_order": "none"}, "notes_on_the_results": {"notes": ["By Löwdin's projections, Ga's p orbital along the axis of Vzz holds 0.32 electrons, and the two across it 0.40 each on average. These counts move charge from anions to cations, so they compare only between sites with like neighbours, and to about 0.03 electron. In our tests an imbalance of under 0.2 electron followed the gradient poorly."]}, "run_times": {"this_property": ["r²SCAN+rVV10 single point with electric field gradients (14 atoms, 96 k-points): 32 s on 16 vCPUs (Intel Xeon).", "r²SCAN+rVV10 single point (14 atoms, 96 k-points): 30 s on 16 vCPUs (Intel Xeon).", "Together these used 17 vCPU-minutes."]}}